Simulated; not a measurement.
{"formula": "C17H9Cl2NO3Pb", "space_group": "P-1", "property": "surface energy and band edges", "of": {"face": "(1 0 0)", "termination": "Cl, with H at 0.10 Å beneath it as cut"}, "method": {"name": "r²SCAN+rVV10 on a slab, with HSE06 for the band edges that are marked so", "program": "dft", "known_error": "In our tests on ten faces, ionisation energies were on average 0.4 eV off in HSE06 and 0.8 in r²SCAN, and up to 1.1 and 1.7 too low (MgO), and seven faces' affinities 0.3 and 0.4 eV off on average, and up to 0.9 and 1.2; the surface energy is untested."}, "notes": ["Layers, chains or molecules can stay where the learned potential left them, with forces under the limit, so the outer atoms' moves are unsure.", "The cut breaks 1.8 Pb–Cl (2.83 Å) bonds per nm², for the two new faces together.", "The slab is bare and stoichiometric. A learned potential (PET-OMat) chose its cut and starting positions, from which r²SCAN+rVV10 relaxed it, with its middle held. A reconstruction may have been missed."], "caution": "The crystal's structure or ground state is in some doubt; see the notes after the results.", "values": {"surface_energy_J_per_m2": 0.19, "ionisation_energy_eV": 6.01, "electron_affinity_eV": 4.27, "ionisation_energy_hse06_eV": 6.29, "electron_affinity_hse06_eV": 4.02, "gap_at_face_eV": 1.74, "tensile_surface_stress_averaged_over_directions_N_per_m": -0.1, "outer_atoms_move_out_from_slab_middle_A": {"Cl": -0.68}}, "structure": {"cell": {"a": 7.074, "b": 10.049, "c": 11.216, "alpha": 102.84, "beta": 102.18, "gamma": 99.56}, "sites": [["N", "2i", 0.2392, 0.3054, 0.1707], ["H", "2i", 0.036, 0.9217, 0.6254], ["H", "2i", 0.1442, 0.7814, 0.2194], ["H", "2i", 0.1736, 0.5789, 0.0543], ["H", "2i", 0.203, 0.3301, -0.009], ["H", "2i", 0.2575, 0.6203, 0.7247], ["H", "2i", 0.3249, 0.4749, 0.8657], ["H", "2i", 0.302, 0.9764, 0.6584], ["H", "2i", 0.3562, 0.1459, 0.5562], ["H", "2i", 0.3699, 0.2336, 0.7869], ["Pb", "2i", 0.3143, 0.0647, 0.1029], ["C", "2i", 0.1684, 0.7193, 0.2864], ["C", "2i", 0.1732, 0.7682, 0.4102], ["C", "2i", 0.1691, 0.8992, 0.5988], ["C", "2i", 0.188, 0.5181, 0.123], ["C", "2i", 0.1909, 0.5797, 0.2482], ["C", "2i", 0.2088, 0.3816, 0.088], ["C", "2i", 0.1998, 0.6875, 0.4985], ["C", "2i", 0.2208, 0.4981, 0.3371], ["C", "2i", 0.2282, 0.5526, 0.4677], ["C", "2i", 0.2482, 0.362, 0.2922], ["C", "2i", 0.2646, 0.4681, 0.556], ["C", "2i", 0.2762, 0.5165, 0.6854], ["C", "2i", 0.2957, 0.3322, 0.5118], ["C", "2i", 0.2973, 0.2769, 0.3806], ["C", "2i", 0.3137, 0.4323, 0.7661], ["C", "2i", 0.3321, 0.2485, 0.5951], ["C", "2i", 0.3399, 0.2971, 0.7216], ["O", "2i", 0.1518, 0.8954, 0.4688], ["O", "2i", 0.191, 0.7631, 0.6115], ["O", "2i", 0.3422, 0.1629, 0.3445], ["Cl", "2i", 0.0777, 0.0515, 0.8713], ["Cl", "2i", 0.3844, 0.7798, 0.9749]], "relaxed_in": "r²SCAN+rVV10", "starting_structure": "a measured one from the Crystallography Open Database", "slab": {"atoms": 198, "thickness_A": 20.2, "surface_cell": {"a": 10.05, "b": 11.22, "gamma": 102.8}}}, "ground_state": {"method": "r²SCAN+rVV10", "program": "dft", "energy_above_hull_meV_per_atom": 242, "magnetic_order": "none"}, "notes_on_the_results": {"notes": ["The values leave out spin–orbit coupling, which takes the crystal's gap from 1.74 to 1.74 eV, and can move both band edges.", "Another cut of this face gives 0.17 J/m².", "The remaining notes are on the crystal's structure and ground state.", "Its volume ends 5% smaller than in the measured structure from which it began. The calculation leaves out thermal and zero-point expansion.", "Spin–orbit coupling narrows the gap in r²SCAN+rVV10 little, if at all. In our tests on such compounds of Pb, Bi or Po, that gap was typically 20 to 30% narrower than HSE06's, which may itself be too wide."]}, "run_times": {"this_property": ["The learned potential PET-OMat, first guess at the structure, which DFT may not use (66 atoms): 60 s on 4 vCPUs (AMD EPYC).", "The learned potential PET-OMat, screening and relaxations of candidate slabs, 6 runs: from 10 s (at most 128 atoms) to 24 min (at most 200 atoms, 11 faces) on 16 vCPUs (AMD EPYC), summing to 46 min.", "r²SCAN+rVV10 relaxation in a fixed cell, 10 runs (4 k-points, cell with vacuum): from 86 s (132 atoms, 9 steps) to 5.2 min (198 atoms, 22 steps) on 16 vCPUs (AMD EPYC), summing to 26 min.", "r²SCAN+rVV10 single point, 17 runs: from 14 s (66 atoms, 16 k-points) to 61 s (198 atoms, 4 k-points, cell with vacuum) on 16 vCPUs (AMD EPYC), summing to 9.8 min.", "r²SCAN+rVV10 single point with band energies, 7 runs: from 11 s (66 atoms, 12 k-points, bands at 1 k-point) to 2.0 min (198 atoms, 4 k-points, bands at 14 k-points, cell with vacuum) on 16 vCPUs (AMD EPYC), summing to 9.3 min.", "HSE06 single point with band energies (66 atoms, 12 k-points, bands at 2 k-points): 32 s on 32 vCPUs (AMD EPYC).", "HSE06 single point, 4 runs (132 atoms, cell with vacuum): from 2.2 min (2 k-points) to 3.1 min (4 k-points) on 16 vCPUs (AMD EPYC), summing to 11 min.", "Together these used 28 vCPU-hours.", "These runs were for 5 cuts of its faces together."]}}